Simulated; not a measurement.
{"material": "amorphous Y₀.₈Al₀.₂O₁.₅ on Ge", "family": "amorphous insulators on silicon, germanium and other cubic channels", "design": {"channel": "Ge", "host": "Y", "guest": "Al", "share": 0.2, "nitrogen": 0}, "what": "one periodic stack of amorphous Y₀.₈Al₀.₂O₁.₅ and Ge(001), with two interfaces", "formula": "Al10Y40Ge88O91", "method": "A stack is periodic, with two abrupt interfaces on Ge(001), and has no native oxide, interlayer, hydrogen or fixed charge. The insulator has just enough extra anions to take the electrons of the faces' cut bonds. The insulator was melted and quenched between the faces by the learned potential PET-MAD, with every mass set to 25 u, under restraints that keep the channel whole, its back bonds free of anions, the anions apart and the film unpolarised. Then r²SCAN relaxed it for up to about eight steps at one k-point, with the channel's inner planes held, and lined up the two sides by the potentials at their atoms. The insulator's edges are medians over 6 cells of the glass alone, which PET-MAD quenched and r²SCAN relaxed. They are from PBE0 with 1/ε∞ of exact exchange, in one snapshot of PET-MAD's zero-point and 300 K vibrations. The channel's edges are HSE06's at r²SCAN's lattice, with the valence edge raised as spin–orbit coupling raises r²SCAN's. The code is our DFT code, but for the channel's lattice and spin–orbit shift and the glass's ε∞, which are VASP's.", "check_against_measurements": {"summary": "This method failed its check, against internal photoemission from one group on 12 channels and photoemission from seven groups on silicon. Between channels, a change in the insulator's conduction edge over the channel's valence edge was 0.68 eV off (root mean square), where 0.5 was allowed and predicting no change gives 0.70. A change of insulator was 0.69 eV off for electrons, against 0.64, and 0.87 for holes, against 0.92. Without silica, both were about twice as far off as predicting no change. Against internal photoemission, the conduction edges of insulators other than silica lay 0.5 eV too low on silicon, on average, and 0.5 eV too high on germanium. Barriers for holes were 0.7 eV too high on average, and Al₂O₃'s and HfO₂'s on silicon 0.9 to 2.3 eV too high. Nine of the alloy channels weren't compared, SiGe among them. The channel's gap, which the barrier for electrons subtracts, is unchecked, as are the density, the permittivity and the bonds.", "properties": {}}, "caveats": ["The potential feels no long-range field, and it sets where the ions near the interface end up, and so the interface's dipole. Melting eight pairs again in r²SCAN moved their mean barriers by up to 0.7 eV, and the standard errors leave that out.", "A stack has a gap if r²SCAN gives it over 0.3 eV at its one k-point. The others are averaged in, and the mean is unsound if they are the majority.", "By our own rule, a cell is partly crystallised if its cations' strongest Bragg peak is over half a perfect crystal's. Glassy ones have 0.15 to 0.4 of it, and some lie between.", "The hybrid's gaps of these glasses can miss those of real films by about 2 eV either way. Silica's is 9.9 eV against a measured 8.9 (Afanas'ev and Stesmans, 2000)."], "this_stack": {"electron_barrier_ev": 2.465, "hole_barrier_ev": 3.011, "r2scan_gap_at_one_k_point_ev": 0.743}, "mean_of_all_stacks": {"electron_barrier_ev": 2.698, "hole_barrier_ev": 2.779, "percent_with_a_gap": 90.0}, "partly_crystallised": false, "strongest_bragg_peak_of_the_cations": 0.21, "mean_atom_of_the_channel_faces": {"bonds_to_insulator_anions": 2.125, "bonds_to_insulator_cations": 0.062, "bonds_along_the_face": 0.0, "share_with_under_four_bonds": 0.0}, "largest_force_left_ev_angstrom": 0.06, "quench_ps": 13.8, "structure_from_learned_potential": {"lattice_angstrom": [[11.361, 0.0, 0.0], [0.0, 11.361, 0.0], [0.0, 0.0, 31.573]], "sites_fractional": [["Ge", 0.9813, 0.9927, 0.4541], ["Ge", 0.2757, 0.2755, 0.4521], ["Ge", 0.0253, 0.5143, 0.449], ["Ge", 0.2259, 0.7279, 0.4545], ["Ge", 0.524, 0.0451, 0.4737], ["Ge", 0.7365, 0.2471, 0.4486], ["Ge", 0.4821, 0.4967, 0.4468], ["Ge", 0.7801, 0.7682, 0.446], ["Ge", 0.1337, 0.375, 0.4043], ["Ge", 0.3882, 0.1227, 0.4116], ["Ge", 0.1236, 0.8782, 0.4099], ["Ge", 0.3615, 0.6278, 0.4038], ["Ge", 0.6296, 0.3893, 0.4045], ["Ge", 0.866, 0.119, 0.4049], ["Ge", 0.614, 0.8843, 0.4132], ["Ge", 0.8889, 0.6271, 0.4031], ["Ge", 0.9982, 0.2481, 0.3622], ["Ge", 0.2541, 0.0027, 0.3645], ["Ge", 0.0081, 0.7567, 0.3599], ["Ge", 0.2492, 0.4993, 0.358], ["Ge", 0.5032, 0.2513, 0.3622], ["Ge", 0.7413, 0.9932, 0.361], ["Ge", 0.5005, 0.7532, 0.3631], ["Ge", 0.7567, 0.5069, 0.3597], ["Ge", 0.125, 0.125, 0.3149], ["Ge", 0.375, 0.375, 0.3149], ["Ge", 0.125, 0.625, 0.3149], ["Ge", 0.375, 0.875, 0.3149], ["Ge", 0.625, 0.125, 0.3149], ["Ge", 0.875, 0.375, 0.3149], ["Ge", 0.625, 0.625, 0.3149], ["Ge", 0.875, 0.875, 0.3149], ["Ge", 0.0, 0.0, 0.2699], ["Ge", 0.25, 0.25, 0.2699], ["Ge", 0.0, 0.5, 0.2699], ["Ge", 0.25, 0.75, 0.2699], ["Ge", 0.5, 0.0, 0.2699], ["Ge", 0.75, 0.25, 0.2699], ["Ge", 0.5, 0.5, 0.2699], ["Ge", 0.75, 0.75, 0.2699], ["Ge", 0.125, 0.375, 0.2249], ["Ge", 0.375, 0.125, 0.2249], ["Ge", 0.125, 0.875, 0.2249], ["Ge", 0.375, 0.625, 0.2249], ["Ge", 0.625, 0.375, 0.2249], ["Ge", 0.875, 0.125, 0.2249], ["Ge", 0.625, 0.875, 0.2249], ["Ge", 0.875, 0.625, 0.2249], ["Ge", 0.0, 0.25, 0.1799], ["Ge", 0.25, 0.0, 0.1799], ["Ge", 0.0, 0.75, 0.1799], ["Ge", 0.25, 0.5, 0.1799], ["Ge", 0.5, 0.25, 0.1799], ["Ge", 0.75, 0.0, 0.1799], ["Ge", 0.5, 0.75, 0.1799], ["Ge", 0.75, 0.5, 0.1799], ["Ge", 0.125, 0.125, 0.1349], ["Ge", 0.375, 0.375, 0.1349], ["Ge", 0.125, 0.625, 0.1349], ["Ge", 0.375, 0.875, 0.1349], ["Ge", 0.625, 0.125, 0.1349], ["Ge", 0.875, 0.375, 0.1349], ["Ge", 0.625, 0.625, 0.1349], ["Ge", 0.875, 0.875, 0.1349], ["Ge", 0.005, 0.9998, 0.0856], ["Ge", 0.2583, 0.2454, 0.089], ["Ge", 0.0036, 0.4995, 0.0917], ["Ge", 0.2523, 0.7487, 0.0902], ["Ge", 0.5084, 0.9973, 0.0892], ["Ge", 0.761, 0.2426, 0.087], ["Ge", 0.5146, 0.49, 0.0899], ["Ge", 0.7489, 0.7521, 0.0888], ["Ge", 0.1424, 0.3869, 0.0487], ["Ge", 0.3942, 0.1265, 0.0437], ["Ge", 0.1341, 0.8724, 0.042], ["Ge", 0.3976, 0.6312, 0.0518], ["Ge", 0.6439, 0.3704, 0.0417], ["Ge", 0.8938, 0.1314, 0.0352], ["Ge", 0.6449, 0.8911, 0.0404], ["Ge", 0.8755, 0.6214, 0.0485], ["Ge", 0.0178, 0.2931, 0.9966], ["Ge", 0.2796, 0.9898, 0.0001], ["Ge", 0.988, 0.7509, 0.0035], ["Ge", 0.2714, 0.5188, 0.0059], ["Ge", 0.5435, 0.2262, 0.996], ["Ge", 0.7632, 0.0119, 0.9858], ["Ge", 0.4926, 0.7754, 0.0053], ["Ge", 0.7872, 0.4836, 0.9981], ["O", 0.2979, 0.0119, 0.8232], ["Y", 0.0135, 0.5453, 0.5544], ["O", 0.789, 0.9653, 0.8438], ["O", 0.1157, 0.6236, 0.4766], ["Y", 0.9176, 0.8266, 0.917], ["O", 0.2698, 0.7076, 0.8141], ["Y", 0.2009, 0.029, 0.8887], ["Y", 0.7639, 0.4234, 0.6027], ["Y", 0.7703, 0.8672, 0.5396], ["O", 0.5147, 0.8371, 0.7866], ["O", 0.8443, 0.8707, 0.6693], ["O", 0.6927, 0.5258, 0.8467], ["O", 0.5971, 0.711, 0.5525], ["O", 0.3864, 0.2291, 0.5791], ["Y", 0.0942, 0.5129, 0.9279], ["Y", 0.42, 0.306, 0.6442], ["Al", 0.2573, 0.4863, 0.5868], ["O", 0.1097, 0.3119, 0.9516], ["O", 0.6451, 0.1248, 0.9721], ["Al", 0.5793, 0.7664, 0.6042], ["O", 0.5426, 0.1122, 0.7946], ["O", 0.3925, 0.3779, 0.4718], ["O", 0.916, 0.4061, 0.9786], ["O", 0.2419, 0.4448, 0.6402], ["Y", 0.4059, 0.6612, 0.5426], ["O", 0.997, 0.7118, 0.8616], ["Y", 0.5642, 0.1767, 0.8877], ["Y", 0.2978, 0.2794, 0.9289], ["Y", 0.0896, 0.3033, 0.6272], ["O", 0.6743, 0.5039, 0.7503], ["O", 0.512, 0.6937, 0.9585], ["Y", 0.4747, 0.9892, 0.7436], ["Y", 0.2638, 0.0196, 0.669], ["O", 0.871, 0.1269, 0.6604], ["Y", 0.9449, 0.2776, 0.7494], ["Y", 0.0052, 0.255, 0.524], ["O", 0.7806, 0.9941, 0.9282], ["O", 0.194, 0.638, 0.9817], ["O", 0.3089, 0.4645, 0.9545], ["O", 0.0418, 0.0673, 0.4966], ["O", 0.1759, 0.2864, 0.7936], ["O", 0.1411, 0.402, 0.5666], ["O", 0.0525, 0.3769, 0.6964], ["Y", 0.9153, 0.8431, 0.8116], ["O", 0.6248, 0.1987, 0.5658], ["Y", 0.6905, 0.1761, 0.6803], ["O", 0.2402, 0.0756, 0.9558], ["O", 0.7358, 0.7753, 0.8941], ["O", 0.3137, 0.9885, 0.6008], ["Y", 0.1445, 0.7845, 0.6083], ["Y", 0.9407, 0.0264, 0.6041], ["Y", 0.627, 0.6221, 0.9059], ["Al", 0.3887, 0.5226, 0.7338], ["O", 0.6575, 0.6715, 0.6356], ["O", 0.5089, 0.1332, 0.6559], ["Y", 0.3236, 0.7072, 0.9322], ["O", 0.4548, 0.6723, 0.8747], ["O", 0.6566, 0.447, 0.5473], ["Al", 0.7496, 0.8719, 0.7136], ["O", 0.6381, 0.9066, 0.5965], ["Y", 0.2556, 0.1098, 0.5499], ["O", 0.8201, 0.5949, 0.5687], ["Al", 0.1292, 0.3263, 0.8465], ["O", 0.4045, 0.4771, 0.5712], ["O", 0.101, 0.1853, 0.8676], ["O", 0.7585, 0.6934, 0.4949], ["O", 0.4578, 0.5424, 0.7839], ["O", 0.4501, 0.6282, 0.698], ["O", 0.2377, 0.5461, 0.7376], ["Y", 0.2259, 0.2946, 0.7233], ["O", 0.8201, 0.6845, 0.7976], ["O", 0.8538, 0.9267, 0.7527], ["O", 0.2027, 0.2454, 0.4998], ["O", 0.3706, 0.1536, 0.8828], ["O", 0.7022, 0.728, 0.7241], ["Y", 0.8595, 0.5853, 0.7372], ["O", 0.3115, 0.7699, 0.4973], ["O", 0.2476, 0.2122, 0.6599], ["O", 0.0792, 0.1544, 0.581], ["O", 0.217, 0.6313, 0.5694], ["Al", 0.1562, 0.7482, 0.852], ["O", 0.9743, 0.4411, 0.4948], ["O", 0.1037, 0.856, 0.8073], ["Y", 0.1462, 0.0529, 0.7806], ["O", 0.4279, 0.745, 0.6131], ["Y", 0.6601, 0.368, 0.8042], ["O", 0.7351, 0.2141, 0.8483], ["Y", 0.6177, 0.6672, 0.7846], ["O", 0.6012, 0.1956, 0.4771], ["Y", 0.8879, 0.5465, 0.8413], ["Y", 0.5068, 0.0526, 0.5911], ["Al", 0.6957, 0.9234, 0.8863], ["Al", 0.6843, 0.5939, 0.5307], ["O", 0.0224, 0.426, 0.8679], ["Y", 0.6266, 0.5403, 0.6843], ["Y", 0.1198, 0.5586, 0.6808], ["O", 0.9297, 0.358, 0.5846], ["O", 0.5071, 0.3238, 0.8414], ["Y", 0.5019, 0.3358, 0.5355], ["O", 0.7304, 0.5326, 0.9508], ["O", 0.229, 0.7254, 0.6677], ["O", 0.8119, 0.2383, 0.4987], ["O", 0.5314, 0.5641, 0.4939], ["O", 0.2496, 0.8408, 0.8879], ["O", 0.4228, 0.0561, 0.5165], ["O", 0.0913, 0.9512, 0.6431], ["Y", 0.1887, 0.7511, 0.7509], ["O", 0.9907, 0.6774, 0.9526], ["O", 0.0131, 0.9673, 0.8866], ["Y", 0.4157, 0.8645, 0.8433], ["O", 0.9335, 0.8369, 0.5817], ["O", 0.6272, 0.3609, 0.6519], ["O", 0.4889, 0.275, 0.9467], ["O", 0.1573, 0.9296, 0.7274], ["O", 0.3725, 0.8664, 0.9808], ["O", 0.0309, 0.6324, 0.6221], ["O", 0.2038, 0.619, 0.8867], ["Y", 0.9127, 0.1258, 0.8667], ["Y", 0.3754, 0.2009, 0.814], ["O", 0.0719, 0.1485, 0.7247], ["O", 0.8273, 0.0537, 0.5525], ["Y", 0.7344, 0.0784, 0.7864], ["O", 0.8237, 0.535, 0.6692], ["O", 0.6584, 0.0013, 0.7198], ["O", 0.8982, 0.4411, 0.7842], ["O", 0.7529, 0.2368, 0.7449], ["O", 0.0255, 0.6767, 0.7279], ["O", 0.32, 0.1234, 0.7452], ["O", 0.2619, 0.3788, 0.8687], ["Y", 0.3466, 0.5418, 0.8403], ["Al", 0.3843, 0.7439, 0.6675], ["Y", 0.85, 0.7061, 0.6307], ["O", 0.5527, 0.9696, 0.8811], ["Y", 0.9829, 0.9851, 0.7006], ["O", 0.4065, 0.3792, 0.7125], ["O", 0.6497, 0.9985, 0.5066], ["O", 0.8915, 0.8695, 0.9854], ["Al", 0.7168, 0.1357, 0.5276], ["O", 0.8754, 0.8794, 0.4731], ["O", 0.942, 0.1257, 0.799], ["O", 0.399, 0.8836, 0.6918]]}, "structure_after_r2scan": {"lattice_angstrom": [[11.361, 0.0, 0.0], [0.0, 11.361, 0.0], [0.0, 0.0, 31.573]], "sites_fractional": [["Ge", 0.9651, 0.9872, 0.4552], ["Ge", 0.2562, 0.2778, 0.4491], ["Ge", 0.0146, 0.5162, 0.447], ["Ge", 0.2168, 0.732, 0.4505], ["Ge", 0.4971, 0.0513, 0.4713], ["Ge", 0.7238, 0.2464, 0.4477], ["Ge", 0.4665, 0.5005, 0.4449], ["Ge", 0.763, 0.7655, 0.446], ["Ge", 0.1202, 0.3784, 0.4022], ["Ge", 0.3726, 0.128, 0.4099], ["Ge", 0.1113, 0.8809, 0.4091], ["Ge", 0.3549, 0.6322, 0.4011], ["Ge", 0.6214, 0.3936, 0.4055], ["Ge", 0.8568, 0.1185, 0.4052], ["Ge", 0.6045, 0.8857, 0.4122], ["Ge", 0.878, 0.6298, 0.4036], ["Ge", 0.9929, 0.2443, 0.3611], ["Ge", 0.2485, 0.9994, 0.3632], ["Ge", 0.0028, 0.7536, 0.3593], ["Ge", 0.2457, 0.4978, 0.357], ["Ge", 0.5011, 0.2506, 0.3621], ["Ge", 0.738, 0.9891, 0.3602], ["Ge", 0.5003, 0.7523, 0.3613], ["Ge", 0.7529, 0.5049, 0.3592], ["Ge", 0.125, 0.125, 0.3149], ["Ge", 0.375, 0.375, 0.3149], ["Ge", 0.125, 0.625, 0.3149], ["Ge", 0.375, 0.875, 0.3149], ["Ge", 0.625, 0.125, 0.3149], ["Ge", 0.875, 0.375, 0.3149], ["Ge", 0.625, 0.625, 0.3149], ["Ge", 0.875, 0.875, 0.3149], ["Ge", 0.0, 0.0, 0.2699], ["Ge", 0.25, 0.25, 0.2699], ["Ge", 0.0, 0.5, 0.2699], ["Ge", 0.25, 0.75, 0.2699], ["Ge", 0.5, 0.0, 0.2699], ["Ge", 0.75, 0.25, 0.2699], ["Ge", 0.5, 0.5, 0.2699], ["Ge", 0.75, 0.75, 0.2699], ["Ge", 0.125, 0.375, 0.2249], ["Ge", 0.375, 0.125, 0.2249], ["Ge", 0.125, 0.875, 0.2249], ["Ge", 0.375, 0.625, 0.2249], ["Ge", 0.625, 0.375, 0.2249], ["Ge", 0.875, 0.125, 0.2249], ["Ge", 0.625, 0.875, 0.2249], ["Ge", 0.875, 0.625, 0.2249], ["Ge", 0.0, 0.25, 0.1799], ["Ge", 0.25, 0.0, 0.1799], ["Ge", 0.0, 0.75, 0.1799], ["Ge", 0.25, 0.5, 0.1799], ["Ge", 0.5, 0.25, 0.1799], ["Ge", 0.75, 0.0, 0.1799], ["Ge", 0.5, 0.75, 0.1799], ["Ge", 0.75, 0.5, 0.1799], ["Ge", 0.125, 0.125, 0.1349], ["Ge", 0.375, 0.375, 0.1349], ["Ge", 0.125, 0.625, 0.1349], ["Ge", 0.375, 0.875, 0.1349], ["Ge", 0.625, 0.125, 0.1349], ["Ge", 0.875, 0.375, 0.1349], ["Ge", 0.625, 0.625, 0.1349], ["Ge", 0.875, 0.875, 0.1349], ["Ge", 0.0007, 0.9994, 0.0862], ["Ge", 0.2555, 0.2462, 0.0897], ["Ge", 0.999, 0.5004, 0.0926], ["Ge", 0.2486, 0.7509, 0.0914], ["Ge", 0.5052, 0.9984, 0.0887], ["Ge", 0.7556, 0.2446, 0.0864], ["Ge", 0.5098, 0.4927, 0.0898], ["Ge", 0.7484, 0.7513, 0.0882], ["Ge", 0.1301, 0.3812, 0.0499], ["Ge", 0.3832, 0.1231, 0.043], ["Ge", 0.1242, 0.8669, 0.0431], ["Ge", 0.3828, 0.6261, 0.0516], ["Ge", 0.6341, 0.3719, 0.0404], ["Ge", 0.8822, 0.1246, 0.0349], ["Ge", 0.6318, 0.8811, 0.039], ["Ge", 0.8745, 0.6199, 0.0472], ["Ge", 0.0009, 0.2888, 0.9989], ["Ge", 0.2644, 0.9848, 0.0012], ["Ge", 0.9971, 0.7337, 0.0007], ["Ge", 0.2474, 0.519, 0.0071], ["Ge", 0.5267, 0.2277, 0.9958], ["Ge", 0.7381, 0.0145, 0.987], ["Ge", 0.4719, 0.7697, 0.0045], ["Ge", 0.777, 0.4861, 0.997], ["O", 0.2574, 0.0006, 0.8252], ["Y", 0.9569, 0.5244, 0.5573], ["O", 0.7509, 0.9532, 0.8451], ["O", 0.1147, 0.6208, 0.4697], ["Y", 0.8889, 0.8094, 0.9191], ["O", 0.2279, 0.6895, 0.8136], ["Y", 0.1652, 0.0188, 0.8905], ["Y", 0.7039, 0.3777, 0.5901], ["Y", 0.7281, 0.8584, 0.5396], ["O", 0.4716, 0.8209, 0.787], ["O", 0.8077, 0.8495, 0.6714], ["O", 0.6533, 0.5121, 0.8476], ["O", 0.5629, 0.7044, 0.5532], ["O", 0.3507, 0.2199, 0.581], ["Y", 0.0679, 0.4949, 0.9266], ["Y", 0.3797, 0.2944, 0.6459], ["Al", 0.2162, 0.4753, 0.5833], ["O", 0.0906, 0.2992, 0.9534], ["O", 0.6291, 0.1261, 0.9725], ["Al", 0.5388, 0.7605, 0.6045], ["O", 0.5023, 0.0827, 0.797], ["O", 0.3762, 0.3782, 0.4672], ["O", 0.9025, 0.4015, 0.9787], ["O", 0.2044, 0.4309, 0.637], ["Y", 0.3676, 0.656, 0.5417], ["O", 0.9652, 0.6974, 0.8614], ["Y", 0.5311, 0.1666, 0.885], ["Y", 0.2749, 0.2717, 0.9303], ["Y", 0.0553, 0.29, 0.627], ["O", 0.6333, 0.4904, 0.7504], ["O", 0.4855, 0.685, 0.958], ["Y", 0.4375, 0.9684, 0.7427], ["Y", 0.227, 0.001, 0.6668], ["O", 0.8316, 0.1085, 0.6579], ["Y", 0.9072, 0.2625, 0.7523], ["Y", 0.9871, 0.2535, 0.5227], ["O", 0.754, 0.9778, 0.931], ["O", 0.1655, 0.6409, 0.9855], ["O", 0.2801, 0.4674, 0.9548], ["O", 0.0304, 0.057, 0.4986], ["O", 0.1402, 0.2706, 0.7958], ["O", 0.0998, 0.3872, 0.5652], ["O", 0.0165, 0.3587, 0.6966], ["Y", 0.8794, 0.8308, 0.8142], ["O", 0.6043, 0.2025, 0.565], ["Y", 0.6554, 0.1609, 0.6807], ["O", 0.2181, 0.0659, 0.9567], ["O", 0.7043, 0.7622, 0.8955], ["O", 0.2867, 0.9823, 0.5977], ["Y", 0.0963, 0.764, 0.6072], ["Y", 0.9068, 0.015, 0.6015], ["Y", 0.5954, 0.6095, 0.9065], ["Al", 0.3484, 0.5067, 0.7329], ["O", 0.6142, 0.6706, 0.6382], ["O", 0.4757, 0.1225, 0.6553], ["Y", 0.2955, 0.6979, 0.9322], ["O", 0.4233, 0.6639, 0.874], ["O", 0.6063, 0.434, 0.5361], ["Al", 0.713, 0.8564, 0.7153], ["O", 0.5978, 0.9007, 0.5958], ["Y", 0.2206, 0.0963, 0.5474], ["O", 0.7671, 0.5687, 0.5683], ["Al", 0.095, 0.3115, 0.8487], ["O", 0.3592, 0.4669, 0.5631], ["O", 0.0616, 0.1736, 0.8708], ["O", 0.7308, 0.6899, 0.4947], ["O", 0.4152, 0.5322, 0.7827], ["O", 0.4092, 0.6058, 0.6945], ["O", 0.1981, 0.5341, 0.7361], ["Y", 0.1847, 0.2731, 0.7245], ["O", 0.7814, 0.6723, 0.8008], ["O", 0.8169, 0.9131, 0.7541], ["O", 0.1879, 0.2449, 0.4977], ["O", 0.3365, 0.1448, 0.8829], ["O", 0.661, 0.7161, 0.7276], ["Y", 0.8191, 0.5759, 0.7406], ["O", 0.2885, 0.7761, 0.4964], ["O", 0.208, 0.1953, 0.6603], ["O", 0.0476, 0.1449, 0.5795], ["O", 0.1761, 0.6216, 0.5678], ["Al", 0.1219, 0.7368, 0.8523], ["O", 0.9584, 0.4419, 0.4919], ["O", 0.0677, 0.8427, 0.8064], ["Y", 0.1075, 0.0319, 0.7808], ["O", 0.3876, 0.733, 0.6115], ["Y", 0.6313, 0.3576, 0.8033], ["O", 0.7003, 0.1986, 0.847], ["Y", 0.5754, 0.6523, 0.7863], ["O", 0.5892, 0.1911, 0.4749], ["Y", 0.8495, 0.5348, 0.8443], ["Y", 0.4734, 0.0507, 0.5902], ["Al", 0.6646, 0.9107, 0.8891], ["Al", 0.6408, 0.5871, 0.5271], ["O", 0.9884, 0.4143, 0.8681], ["Y", 0.5941, 0.5276, 0.6832], ["Y", 0.0774, 0.5421, 0.6811], ["O", 0.8886, 0.3452, 0.5811], ["O", 0.4736, 0.3059, 0.8381], ["Y", 0.4513, 0.3152, 0.5319], ["O", 0.7193, 0.5304, 0.9489], ["O", 0.1871, 0.7084, 0.6656], ["O", 0.7947, 0.2319, 0.4985], ["O", 0.5027, 0.5848, 0.4895], ["O", 0.2171, 0.8304, 0.888], ["O", 0.3994, 0.0879, 0.5143], ["O", 0.0546, 0.9382, 0.6406], ["Y", 0.1499, 0.7346, 0.7505], ["O", 0.9695, 0.656, 0.9506], ["O", 0.9784, 0.9488, 0.8839], ["Y", 0.3852, 0.8609, 0.845], ["O", 0.8898, 0.8221, 0.5816], ["O", 0.5879, 0.3504, 0.6486], ["O", 0.4674, 0.2692, 0.946], ["O", 0.118, 0.9135, 0.7255], ["O", 0.3542, 0.8612, 0.9804], ["O", 0.9864, 0.6126, 0.6213], ["O", 0.1745, 0.6104, 0.8878], ["Y", 0.8769, 0.1102, 0.8673], ["Y", 0.3402, 0.1829, 0.8126], ["O", 0.0302, 0.1321, 0.726], ["O", 0.7926, 0.042, 0.55], ["Y", 0.6963, 0.0619, 0.7876], ["O", 0.7874, 0.5335, 0.6742], ["O", 0.6213, 0.9866, 0.7197], ["O", 0.8503, 0.4245, 0.7874], ["O", 0.7163, 0.2205, 0.7453], ["O", 0.9875, 0.6599, 0.7285], ["O", 0.2828, 0.103, 0.7452], ["O", 0.2234, 0.371, 0.8723], ["Y", 0.3102, 0.5323, 0.8405], ["Al", 0.3429, 0.7243, 0.6659], ["Y", 0.8042, 0.6879, 0.6313], ["O", 0.5221, 0.9588, 0.8838], ["Y", 0.9449, 0.9687, 0.6996], ["O", 0.3623, 0.3601, 0.7139], ["O", 0.6105, 0.9935, 0.5067], ["O", 0.9076, 0.8589, 0.9849], ["Al", 0.6882, 0.1309, 0.5249], ["O", 0.8568, 0.8765, 0.4735], ["O", 0.9059, 0.1102, 0.8002], ["O", 0.3583, 0.8638, 0.6909]]}, "definitions": "The barrier for holes is the channel's valence edge less the insulator's, and that for electrons is the insulator's conduction edge less the channel's. By our own rule, the glass's valence edge passes over one filled level for every 20 anions, which in oxides usually puts it 0.2 to 0.7 eV under the highest, and with nitrogen can put it further. Its conduction edge passes over up to as many empty levels that are spread over fewer than ten atoms.", "run_times": ["r²SCAN and HSE06 on the channel's crystal in our DFT code (8 atoms): 44 s on 16 vCPUs (Intel Xeon).", "melt, quench and vibrations of the glass with PET-MAD, 6 runs (100 atoms): 1,628 to 1,835 s each on 4 vCPUs (AMD EPYC, Intel Xeon).", "r²SCAN relaxation of the glass in our DFT code, 6 runs (100 atoms): 88 to 340 s each on 16 vCPUs (AMD EPYC, Intel Xeon).", "levels of the glass in our DFT code, once with HSE06 and twice with dielectric-dependent PBE0, 6 runs (100 atoms): 212 to 380 s each on 16 vCPUs (AMD EPYC, Intel Xeon).", "melt and quench of the insulator on the channel with PET-MAD, 10 runs (229 atoms): 599 to 1,861 s each on 16 vCPUs (AMD EPYC, Intel Xeon).", "r²SCAN relaxation of the stack in our DFT code, 10 runs (229 atoms): 166 to 407 s each on 16 vCPUs (AMD EPYC, Intel Xeon)."]}